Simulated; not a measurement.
{"formula": "La4P2SeBr", "space_group": "P2/m", "property": "optical response and colour of a metal", "method": {"name": "r²SCAN+rVV10", "program": "dft", "known_error": "In our tests on 21 metals, its reflectance near 633 nm missed the measured one by 4 percentage points in the median, but by 19 to 28 in copper, TiN and AuAl₂, and in an earlier test by 38 in VN."}, "notes": ["The spectrum is that of independent particles, without local fields or spin–orbit coupling. The free electrons' damping isn't calculated, but taken as 0.1 eV. The transitions between bands are smeared by 0.1 eV, and their lifetimes, which would smooth peaks and dips, are left out.", "A reflectance is a flat surface's at normal incidence, and the colour is that of its mirror reflection in daylight. They and ε are means over polarisations. The film is free-standing and has that mean ε, and the sunlight is AM1.5G. The sphere is far smaller than the wavelength, and a value for a range is a mean over photon energy. The dip is the lowest clear local minimum from 390 to 750 nm, and its place is only rough.", "r²SCAN+rVV10 misplaces the f levels of La, so the transitions from or to them are unreliable.", "The lowest plasmon is taken as the first energy at which ε₁ rises through zero with an ε₂ under 2, or under 5 if that zero is sharp. The strongest peak of energy loss can lie far higher."], "values": {"unscreened_plasma_energy_of_free_electrons_eV": 3.33, "least_unscreened_plasma_energy_over_polarisations_eV": 2.53, "polarisation_of_plasmon_and_onset": "in the direction in which the crystal conducts best", "lowest_plasmon_eV": 1.84, "interband_onset_eV": null, "width_of_clear_window_above_plasmon_eV": 0.0, "reflectance_percent": {"450 nm": 21, "550 nm": 13, "633 nm": 9, "650 nm": 13}, "permittivity_at_633_nm": {"ε1": 1.1, "ε2": 1.6}, "dip_in_reflectance": {"wavelength_nm": 610, "reflectance_percent": 8}, "interband_ε2": {"0.5 eV": 29, "0.75 eV": 16, "1 eV": 16, "1.25 eV": 5.7, "1.5 eV": 2.8, "2 eV": 1.5, "3 eV": 4.2, "5 eV": 7.4}, "colour_CIELAB": {"L*": 43, "a*": -4, "b*": -18, "C*": 18}, "sunlight_absorbed_by_an_opaque_piece_percent": 54, "daylight_through_a_10_nm_film_percent": 80, "width_of_hyperbolic_range_eV": 0.07, "absorption_of_a_small_sphere_in_water_um2_per_um3": {"400 to 700 nm": 12, "700 to 1350 nm": 26}, "mean_interband_ε2_from_800_to_2500_nm": 13}, "structure": {"cell": {"a": 7.367, "b": 4.251, "c": 7.582, "beta": 108.92}, "sites": [["La", "2m", 0.2508, 0, 0.7748], ["La", "2n", 0.2325, 0.5, 0.2192], ["P", "1a", 0, 0, 0], ["P", "1e", 0.5, 0.5, 0], ["Se", "1f", 0, 0.5, 0.5], ["Br", "1g", 0.5, 0, 0.5]], "relaxed_in": "r²SCAN+rVV10", "starting_structure": "a calculated one from the Alexandria database"}, "ground_state": {"method": "r²SCAN+rVV10", "program": "dft", "energy_above_hull_meV_per_atom": 0, "magnetic_order": "none"}, "notes_on_the_results": {"notes": ["The free electrons' plasma energy is 3.33 eV (3.7 along b, 3.6 at 7° from a and 2.5 nearly perpendicular to the ab plane). The plasmon is given for light polarised in the direction in which the crystal conducts best. With the transitions between bands, the lowest plasmon lies at 1.84 eV, where that polarisation's ε₁ rises through zero and ε₂, with the free electrons' part, is 1.5.", "Up to 8 eV, the mean ε₂ of the transitions between bands has local peaks of 9.3 at 4.6 eV and 7.2 at 7.0 eV. For light polarised in the direction in which the crystal conducts best, the ε₂ of the transitions between bands is already over 1 at 0.3 eV, the lowest energy that is looked at, so no onset is given. It is over 1 at the plasmon, so no clear window, in which it would stay under 1, opens there.", "At 633 nm, depending on the polarisation, the reflectance runs from 8 to 11%, a contrast of 3 points.", "Between 0.5 and 5 eV, a small sphere of it in water absorbs with its most prominent peak at 1.58 eV, where its cross-section for each volume is 74 μm² per μm³ and ε is −3.2 + 1.7i for the polarisation that absorbs most. The sphere's plasmon needs ε₁ near −3.5 and a small ε₂.", "From 0.66 eV to 0.73 eV the crystal is hyperbolic: ε₁ is negative for one polarisation and positive for another, and in both larger in size than ε₂. The loss matters least at 0.68 eV, where ε is −45 + 15i along b and 18 + 16i perpendicular to the ab plane. Its lower end is set by the positive ε₁, and just beyond it ε is 14 + 14i perpendicular to the ab plane. Its upper end is set by the positive ε₁, and just beyond it ε is 23 + 24i perpendicular to the ab plane."]}, "run_times": {"this_property": ["r²SCAN+rVV10 single point with independent-particle optics (8 atoms, 250 k-points, 150 bands, k·p interpolation between the k-points): 64 s on 16 vCPUs (Intel Xeon)."]}}